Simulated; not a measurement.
{"formula": "MgCu4Au5", "space_group": "P4/mmm", "property": "relaxed structure and formation energy", "method": {"name": "r²SCAN", "program": "our DFT code", "known_error": "On alloys and other crystals with few anions or none in our tests, it missed measured formation enthalpies by 0.05 eV per atom and volumes by 1.5% on average. Its competing phases and elements may have used any of our builds. Put on one zero, their energies agreed within 0.13 meV per atom in nine of ten, but about one magnetic run in fifty ended in another state."}, "notes": ["A learned potential took the relaxation's first steps, and DFT finished it. No distortion of lower symmetry was looked for, except any that an order of spins or orbitals brings, so the crystal may be unstable against one.", "The values with spin–orbit coupling rest on a further run, with no atom moved. All the others leave it out. In our tests on six compounds, our DFT code and VASP differed by 0.01 eV per atom on average in the coupling's effect on the formation energy.", "The hull is built from a list of measured and predicted phases of these elements, in the same method. Most of those were relaxed by a learned potential and then loosely by DFT, which in a few left the potential's cell as it was.", "In our tests the cohesive energies of 22 transition metals missed by 0.4 eV per atom on average, and a compound carries its elements' errors in proportion.", "The states at the Fermi level are averaged over about 0.1 eV.", "A label such as Cu1 counts that element's sites, in the structure's order.", "The formation energy is relative to hcp Mg, fcc Cu and fcc Au.", "Our list of phases has no other structure of this formula, so none was compared."], "values": {"formation_energy_eV_per_atom": -0.163, "energy_above_hull_meV_per_atom": 28, "cohesive_energy_eV_per_atom": 3.6, "band_gap_eV": 0.0, "states_at_fermi_level_per_eV_per_atom": 0.27, "unenhanced_sommerfeld_coefficient_mJ_per_K2_per_mol_of_atoms": 0.63, "density_g_per_cm3": 13.92, "volume_Å3_per_atom": 15.07, "magnetic_order": "none", "formation_energy_with_spin_orbit_eV_per_atom": -0.174, "band_gap_with_spin_orbit_eV": 0.0, "states_at_fermi_level_with_spin_orbit_per_eV_per_atom": 0.28, "dimensions_of_bonding": 3, "is_polar": false, "nearest_neighbours_Å": {"Cu–Au": 2.66, "Mg–Au": 2.81}, "neighbours": {"Mg": "8 Au at 2.81 Å, 4 Mg at 3.15 Å and 2 Cu at 3.22 Å", "Cu1": "8 Au (4 at 2.66 and 4 at 2.69 Å), 5 Cu (1 at 2.92 and 4 at 3.15 Å) and 1 Mg at 3.22 Å", "Cu2": "8 Au at 2.66 Å and 6 Cu (1 at 2.92, 1 at 2.93 and 4 at 3.15 Å)", "Au1": "8 Cu at 2.66 Å and 6 Au (2 at 2.93 and 4 at 3.15 Å)", "Au2": "4 Cu at 2.69 Å, 4 Mg at 2.81 Å and 5 Au (1 at 2.97 and 4 at 3.15 Å)", "Au3": "8 Cu at 2.66 Å and 2 Au at 2.93 and 2.97 Å"}, "lowest_mixture_of_other_formulas": [{"formula": "Cu3Au", "space_group": "Pm-3m", "share_of_atoms": 0.4, "formation_energy_eV_per_atom": -0.041, "structure_is_from": "the Materials Project"}, {"formula": "MgAu3", "space_group": "Cmcm", "share_of_atoms": 0.4, "formation_energy_eV_per_atom": -0.408, "structure_is_from": "the Materials Project"}, {"formula": "CuAu", "space_group": "P4/mmm", "share_of_atoms": 0.2, "formation_energy_eV_per_atom": -0.055, "structure_is_from": "the Materials Project"}], "energy_above_that_mixture_meV_per_atom": 28}, "structure": {"cell": {"a": 3.146, "c": 15.226}, "sites": [["Mg", "1a", 0, 0, 0], ["Cu", "2g", 0, 0, 0.2116], ["Cu", "2g", 0, 0, 0.4037], ["Au", "1d", 0.5, 0.5, 0.5], ["Au", "2h", 0.5, 0.5, 0.1126], ["Au", "2h", 0.5, 0.5, 0.3076]], "relaxed_in": "r²SCAN", "before_relaxation": {"source": "a calculated one from the Alexandria database", "space_group": "P4/mmm", "cell": {"a": 3.097, "c": 16.267}, "sites": [["Mg", "1a", 0, 0, 0], ["Cu", "2g", 0, 0, 0.2102], ["Cu", "2g", 0, 0, 0.4034], ["Au", "1d", 0.5, 0.5, 0.5], ["Au", "2h", 0.5, 0.5, 0.1106], ["Au", "2h", 0.5, 0.5, 0.3066]]}}, "notes_on_the_results": {"notes": ["No lower state came from starting with parallel spins."]}, "run_times": {"relaxation_and_ground_state": ["The learned potential PET-MAD, first guess at the structure, which DFT may not use (10 atoms): 15 s on 4 vCPUs (AMD EPYC).", "Our DFT code, r²SCAN single point, 5 runs (10 atoms): from 12 s (64 k-points, spin-polarised) to 31 s (256 k-points, spin-polarised, light settings) on 4 vCPUs (Intel Xeon), summing to 98 s.", "Our DFT code, r²SCAN relaxation (10 atoms, 288 k-points, 6 steps): 11 s on 16 vCPUs (Intel Xeon).", "Our DFT code, r²SCAN single point with band energies (10 atoms, 324 k-points, bands at 162 k-points): 33 s on 16 vCPUs (Intel Xeon).", "Our DFT code, r²SCAN single point with density of states (10 atoms, 162 k-points, 1,296-point k-mesh for the density of states): 32 s on 4 vCPUs (Intel Xeon).", "Our DFT code, r²SCAN+SOC single point with density of states (10 atoms, 162 k-points, 1,296-point k-mesh for the density of states): 44 s on 16 vCPUs (Intel Xeon).", "Together these used 33 vCPU-minutes."]}}